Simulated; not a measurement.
{"formula": "CdSiAs2", "space_group": "I-42d", "property": "point defect", "of": {"defect": "Si on As's site"}, "method": {"name": "HSE06 supercell at one k-point, with the atoms held where r²SCAN left them after a search in PBEsol, and corrected for its size", "program": "VASP 6.6.1, with our DFT code for the band gap and the permittivities, our DFT code for the step to the valence-band top, and pydefect 0.10.1 for the correction", "known_error": "This sort of defect wasn't checked systematically, but donors' levels deeper than 0.1 eV were 0.3 eV from measured ones on average, and anion vacancies' 0.5 eV. Any check of this hybrid's levels against measurement, here or in the notes, used r²SCAN's step from the supercell's highest filled level to the valence-band top. None was repeated with the hybrid's own step, which is used here. That step is calculated in our DFT code, and is taken to be the same in VASP."}, "notes": ["Charges from +1 to −1 were calculated, in a supercell of 48 atoms whose images lie 10.8 Å apart. There, at one mean-value k-point, away from Γ, VASP relaxed six defect structures with PBEsol, and then, with r²SCAN, the best at each charge that the defect held. A relaxation stops, often at its first step in the second functional, once it is predicted to gain under 4 meV more in the first or 8 meV in the second, and that gain is counted. One that runs out of steps may have up to 50 meV left. The size correction (after Kumagai and Oba) uses a static permittivity of 13.5 to 14.1 by axis.", "Only the nearest neighbours are listed, so longer bonds may be left out."], "structure": {"cell": {"a": 5.918, "c": 10.937}, "sites": [["Cd", "4a", 0, 0, 0], ["Si", "4b", 0, 0, 0.5], ["As", "8d", 0.2905, 0.25, 0.125]], "relaxed_in": "r²SCAN", "starting_structure": "a calculated one from the Materials Project"}, "values": {"host_band_gap_eV": 1.43, "stable_charges": [0, -1], "transition_levels": [{"charges": "0/-1", "above_valence_band_eV": 0.35, "below_conduction_band_eV": 1.08}]}, "ground_state": {"method": "r²SCAN", "program": "our DFT code", "energy_above_hull_meV_per_atom": 0, "magnetic_order": "none"}, "notes_on_the_results": {"notes": ["VASP then ran HSE06 on four of the defect's structures and on the perfect cell, with the atoms held. Those are the states that were stable in r²SCAN or might become so, and the hybrid hasn't tested any other charge. The valence-band top is the perfect cell's highest level, moved by HSE06's own step from its k-point to the true top, and the gap of 1.4 eV is HSE06's by our DFT code. The step from the perfect cell's highest filled level to the valence-band top is 0.41 eV, by two HSE06 runs in our DFT code on r²SCAN's structures: the perfect supercell at its one k-point, and the crystal's own cell on a k-mesh. Having only one k-point shifts that level, usually downwards through the exact exchange, and counting the step from it cancels that error.", "As the Fermi level rises through the gap, the defect's charge goes from 0 to −1. (0/−1) lies 0.35 eV above the valence-band top and 1.08 eV below the conduction-band bottom. No positive state was found to be stable in the gap (though the crossing (+1/0) lies only 0.21 eV inside the valence band).", "Counting from the valence-band top, the study from r²SCAN's energies, in the same gap, has (0/−1) at 0.37 eV.", "At a charge of −1, it has 2 Si at 2.31 Å and 2 Cd at 2.53 Å, where As had 2 Si at 2.37 Å and 2 Cd at 2.65 Å. At a charge of 0, with one unpaired electron and 34% of the atoms' spin on one Si, it has 2 Si at 2.34 Å and 2 Cd at 2.60 Å, where As had 2 Si at 2.37 Å and 2 Cd at 2.65 Å.", "The remaining notes are on the crystal's structure and ground state.", "At its size, the gap in r²SCAN is typically 20 to 40% too narrow, by our tests, and can be under half the real one."]}, "run_times": {"this_property": ["Our DFT code, r²SCAN single point (8 atoms, 75 k-points): 4 s on 4 vCPUs (AMD EPYC).", "Our DFT code, HSE06 single point with band energies (8 atoms, 75 k-points, bands at 4 k-points): 55 s on 16 vCPUs (Intel Xeon).", "Our DFT code, r²SCAN single point with band energies (8 atoms, 5×5×5 k-mesh, bands at 4 k-points): 9 s on 4 vCPUs (AMD EPYC).", "Our DFT code, r²SCAN DFPT Γ-point phonons, permittivity and Born charges with their ground state (8 atoms, 147 k-points, 147-point k-mesh for the density and further k-points of its own for the field's response): 3.1 min on 4 vCPUs (Intel Xeon 6975P-C).", "pydefect, finite-size charge corrections, 12 runs: 2 to 3 s each on 4 vCPUs, summing to 27 s.", "Our DFT code, HSE06 single point of the perfect supercell for the step to the valence-band top (48 atoms, 1 k-point): 12 s on 16 vCPUs (Intel Xeon).", "Our DFT code, HSE06 single point with band edges for the step to the valence-band top (8 atoms, 125 k-points): 12 s on 16 vCPUs (Intel Xeon).", "Its runs, timed or not, include those on the perfect crystal, and the semilocal search for the defect's structures."]}}